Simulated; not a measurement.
{"formula": "Sc4CPS2", "space_group": "P2/m", "property": "optical response and colour of a metal", "method": {"name": "r²SCAN", "program": "dft", "known_error": "In our tests on 21 metals, its reflectance near 633 nm missed the measured one by 4 percentage points in the median, but by 19 to 28 in copper, TiN and AuAl₂, and in an earlier test by 38 in VN."}, "notes": ["The spectrum is that of independent particles, without local fields or spin–orbit coupling. The free electrons' damping isn't calculated, but taken as 0.1 eV. The transitions between bands are smeared by 0.1 eV, and their lifetimes, which would smooth peaks and dips, are left out.", "A reflectance is a flat surface's at normal incidence, and the colour is that of its mirror reflection in daylight. They and ε are means over polarisations. The film is free-standing and has that mean ε, and the sunlight is AM1.5G. The sphere is far smaller than the wavelength, and a value for a range is a mean over photon energy.", "The lowest plasmon is taken as the first energy at which ε₁ rises through zero with an ε₂ under 2, or under 5 if that zero is sharp. The strongest peak of energy loss can lie far higher."], "structure": {"cell": {"a": 6.276, "b": 3.582, "c": 6.329, "beta": 109.06}, "sites": [["Sc", "2m", 0.2338, 0, 0.7742], ["Sc", "2n", 0.2206, 0.5, 0.2169], ["C", "1a", 0, 0, 0], ["P", "1e", 0.5, 0.5, 0], ["S", "1f", 0, 0.5, 0.5], ["S", "1g", 0.5, 0, 0.5]], "relaxed_in": "r²SCAN", "starting_structure": "a calculated one from the Alexandria database"}, "values": {"unscreened_plasma_energy_of_free_electrons_eV": 3.86, "least_unscreened_plasma_energy_over_polarisations_eV": 3.6, "polarisation_of_plasmon_and_onset": "in the direction in which the crystal conducts best", "lowest_plasmon_eV": 1.2, "interband_onset_eV": null, "width_of_clear_window_above_plasmon_eV": 0.32, "reflectance_percent": {"450 nm": 36, "550 nm": 36, "633 nm": 34, "650 nm": 33}, "permittivity_at_633_nm": {"ε1": 12, "ε2": 6.5}, "interband_ε2": {"0.5 eV": 1.6, "0.75 eV": 2.0, "1 eV": 0.97, "1.25 eV": 0.65, "1.5 eV": 0.76, "2 eV": 7.0, "3 eV": 8.5, "5 eV": 8.5}, "colour_CIELAB": {"L*": 67, "a*": -2, "b*": 0, "C*": 2}, "sunlight_absorbed_by_an_opaque_piece_percent": 62, "daylight_through_a_10_nm_film_percent": 40, "width_of_hyperbolic_range_eV": 0.0, "absorption_of_a_small_sphere_in_water_um2_per_um3": {"400 to 700 nm": 12, "700 to 1350 nm": 11}, "mean_interband_ε2_from_800_to_2500_nm": 1.1}, "ground_state": {"method": "r²SCAN", "program": "dft", "energy_above_hull_meV_per_atom": 37, "magnetic_order": "none"}, "notes_on_the_results": {"notes": ["The free electrons' plasma energy is 3.86 eV (4.0 along b, 3.9 at 31° from a and 3.6 at 12° from c). The plasmon is given for light polarised in the direction in which the crystal conducts best. With the transitions between bands, the lowest plasmon lies at 1.20 eV, where that polarisation's ε₁ rises through zero and ε₂, with the free electrons' part, is 1.7.", "Up to 8 eV, the mean ε₂ of the transitions between bands has local peaks of 10 at 2.5 eV and 9.1 at 5.4 eV. For light polarised in the direction in which the crystal conducts best, the ε₂ of the transitions between bands is already over 1 at 0.3 eV, the lowest energy that is looked at, so no onset is given. But it falls under 1 higher up. Counting only energies below 5 eV, it stays there longest from 0.60 eV, and that stretch ends at 1.52 eV. It stays under 1 from the plasmon up to 1.52 eV, which is a clear window of 0.32 eV.", "Between 0.5 and 5 eV, a small sphere of it in water absorbs with its most prominent peak at 1.06 eV, where its cross-section for each volume is 43 μm² per μm³ and ε is −3.6 + 2.0i for the polarisation that absorbs most. The sphere's plasmon needs ε₁ near −3.5 and a small ε₂.", "From 5.80 eV to 7.44 eV, ε₁ is negative for one polarisation and positive for another, and that is the widest of several such stretches. But to count as hyperbolic it has to be larger in size than ε₂ in both, and no such range is 0.05 eV wide. Within that stretch it comes nearest at 6.43 eV, where ε is −0.94 + 6.9i at 4° from a and 0.93 + 6.9i nearly perpendicular to the ab plane."]}, "run_times": {"this_property": ["r²SCAN single point with independent-particle optics (8 atoms, 420 k-points, 210-point k-mesh for the optics, 95 bands, k·p interpolation between the k-points): 77 s on 4 vCPUs (AMD EPYC)."]}}